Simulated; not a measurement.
{"fragment": "CH4", "formula": "CH4", "face": "Ni(111)", "about": "Part of a network of reactions for the thermal atomic layer deposition of Ni on itself. The slab was cut from the crystal at rev-vdW-DF2's lattice (a = 3.497 Å), and is 6.1 Å thick, with its lowest 50% of atoms held. It's a magnet in rev-vdW-DF2, with up to 0.7 μB on an atom, and the learned potentials that proposed its structures take no spin. In rev-vdW-DF2's tests of this slab with Cl, CO and an adatom, a finer k-mesh than the energies' moved an energy of adsorption by up to 0.01 eV (0.8%), a wider cell (where the site was the same) by 0.007 eV (0.4%), and more held layers by 0.01 eV (0.6%), where the percentages are of those energies' mean size. r²SCAN+rVV10 makes the clean slab a stronger magnet than rev-vdW-DF2 does (0.81 μB an atom against 0.65), and can stand apart on it: counted from CH₄ and H₂, it puts a C atom 0.48 eV higher, against at most 0.13 on the pure metals without spin.", "method": "Plane-wave PAW DFT. rev-vdW-DF2 made the structures and vibrations, from starts that learned potentials proposed, and r²SCAN+rVV10, optB88-vdW and RPBE are single points on those structures. optB88-vdW is close kin to rev-vdW-DF2, so their agreement shows little, and RPBE has no dispersion, so it binds large fragments too weakly. A star marks what is adsorbed. Each fragment is alone in its cell on a clean face, where a film that grows is crowded and rough. Energies are electronic, with no zero-point energy unless they say so. The slab is Ni64, with its lowest 32 atoms held, in a cell of 0.85 nm² by 25 Å, with a dipole correction. Its k-mesh is 2×2 shifted for structures and 3×3 shifted for energies, which are extrapolated from a Gaussian smearing of 0.2 eV. Each energy had a search for lower electronic states. rev-vdW-DF2's also tested for a magnet, and the other methods have spin only where it found one. Free molecules and solids were relaxed in rev-vdW-DF2 too, in cells and meshes of their own, and each method has one cutoff for them and the slab. Atoms count as bonded within 1.22 times the sum of their covalent radii plus 0.1 Å, and hollows of different stacking aren't told apart. Wavenumbers are with the slab held still, so by the reduced mass the stretch of a bond to one of its atoms is too low, by up to about half where that atom is much the lighter.", "search": "The learned potential PET-MAD relaxed 32 starts, which were made by docking it at random sites. It then tried 16 changes to the lowest. Another learned potential relaxed 96 more starts. DFT relaxed 5 of the proposed structures.", "known_errors": ["Against 9 binding energies of H, O and small molecules on Ru, Rh and Ir, derived from measurements, the mean absolute error was 0.33 eV (29% of the mean size) in rev-vdW-DF2, 0.49 (43%) in r²SCAN+rVV10, 0.33 (29%) in optB88-vdW and 0.29 (25%) in RPBE. In rev-vdW-DF2, all of them were too strong. RPBE's error is mostly that of NH₃ and two alkanes, which it binds too weakly or not at all. In rev-vdW-DF2, 7 differences between them of over 0.2 eV (0.61 on average) were 25% off, and 100% had the right sign. So rev-vdW-DF2 missed our pass mark (0.2 eV and 25%, with differences under 50% off and 85% right in sign). Trends between faces are barely tested. No measured case had a halogen, a precursor or a large ligand, or was on Mo or a compound.", "A random 75 early fragments were searched again, about three times as hard and from another seed. In rev-vdW-DF2 that found a state over 0.1 eV lower (3% of a mean formation energy) in 6 of them, by at most 0.8 eV. The larger ones among them had had about 50 to 65 starts on PET-MAD, where later ones have 112."], "adsorption_energy_eV": {"reaction": "CH4(g) → CH4*", "rev-vdW-DF2": -0.13, "r²SCAN+rVV10": -0.16, "optB88-vdW": -0.17, "RPBE": 0.08, "range": "0.25 eV, 185% of their mean size (0.04 eV without RPBE)", "signs": "differ, but only by RPBE's"}, "desorption": {"about": "Whole, by detailed balance with an ideal gas, assuming that every collision sticks with no barrier, on 15 sites a nm². It may react sooner. The adsorbate's atoms vibrate harmonically on a rigid slab, with imaginary modes and those under 50 cm⁻¹ raised to that, which understates the entropy of what is loosely bound.", "°C": [200, 300, 400], "rev-vdW-DF2_zero_point_change_on_adsorbing_eV": 0.02, "free_energy_of_adsorption_at_10_Pa_eV": {"rev-vdW-DF2": [0.67, 0.82, 0.97], "r²SCAN+rVV10": [0.64, 0.79, 0.94], "optB88-vdW": [0.63, 0.78, 0.93]}, "log10_rate_constant_per_s": {"rev-vdW-DF2": [11.5, 11.5, 11.5], "r²SCAN+rVV10": [11.1, 11.2, 11.3], "optB88-vdW": [11.0, 11.1, 11.2], "range": [0.5, 0.4, 0.3]}, "unbound_at_this_structure_or_too_weakly_bound_for_a_rate_in": ["RPBE"]}, "in_rev-vdW-DF2": {"bonded": "no bond to the slab", "bonds_to_the_slab_Å": "none, and the nearest contact is 3.03 Å", "own_bonds_Å": {"C1–H2": 1.1, "C1–H3": 1.1, "C1–H4": 1.1, "C1–H5": 1.1}, "bader_charge_e": -0.02, "bader_charges_e": {"C1": -0.01, "H2": 0.01, "H3": -0.01, "H4": -0.01, "H5": -0.0}, "work_function_eV": {"clean": 5.33, "with_it": 5.23}, "moment_of_the_cell_μB": {"clean": 41.45, "with_it": 41.44}, "largest_move_of_a_slab_atom_Å": 0.0, "wavenumbers_cm-1": "20i 48 54 80 90 93 1276 1286 1287 1496 1498 2934 3032 3038 3049", "structure_Å": "C1 0.00 0.00 3.46; H2 0.06 0.04 4.55; H3 -0.91 0.52 3.12; H4 0.88 0.49 3.02; H5 -0.03 -1.05 3.13"}, "run_times": ["a search for a fragment's poses with the learned potential PET-MAD (69 atoms): 102 s on 16 vCPUs (Intel Xeon).", "relaxations with a learned potential, and not DFT (69 atoms): 4 s on one shared H100.", "rev-vdW-DF2 relaxation of a slab, 6 runs (64 to 69 atoms): 78 to 425 s each on 16 vCPUs (AMD EPYC).", "rev-vdW-DF2 single point on a slab, with a search for lower electronic states, 3 runs (64 to 69 atoms): 123 to 237 s each on 16 vCPUs (AMD EPYC, Intel Xeon).", "r²SCAN+rVV10 single point on a slab, with a search for lower electronic states, 2 runs (64 to 69 atoms): 415 to 859 s each on 16 vCPUs (AMD EPYC).", "optB88-vdW single point on a slab, with a search for lower electronic states, 2 runs (64 to 69 atoms): 213 to 463 s each on 16 vCPUs (AMD EPYC, Intel Xeon).", "RPBE single point on a slab, with a search for lower electronic states, 2 runs (64 to 69 atoms): 187 to 192 s each on 16 vCPUs (Intel Xeon).", "rev-vdW-DF2 force constants of an adsorbate by finite differences in the DFT code (69 atoms): 1,045 s on 16 vCPUs (Intel Xeon)."]}